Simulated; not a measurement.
{"formula": "V2NiPd9", "space_group": "P4/mmm", "property": "Bader charges", "method": {"name": "r²SCAN, with Bader's analysis of the density", "program": "our DFT code", "known_error": "In our tests on over 100 crystals, our DFT code's and VASP's mean charges of an element differed by 0.01 e in the median, and by about 0.3 e at most, in perchlorates, where our DFT code's match a calculation with all the electrons."}, "notes": ["Sites are numbered by element in the order of the structure's list, and are given only where an element's atoms differ by 0.05 e or more.", "A Bader charge is not an oxidation state: in a salt it's usually smaller, and in an alloy it also counts how the atoms share the space.", "Our own script averages the atoms' charges, and gives any maximum of the density on a bond between two like atoms of a non-metal or metalloid to those atoms.", "The remaining notes are on the crystal's structure and ground state.", "r²SCAN can give a metal moments that are too large, or that the real one lacks, and can choose the wrong order."], "caution": "Some of these results are doubtful; see the notes after them.", "structure": {"cell": {"a": 3.854, "c": 11.639}, "sites": [["V", "2g", 0, 0, 0.3266], ["Ni", "1a", 0, 0, 0], ["Pd", "1c", 0.5, 0.5, 0], ["Pd", "2e", 0, 0.5, 0.5], ["Pd", "2h", 0.5, 0.5, 0.3344], ["Pd", "4i", 0, 0.5, 0.168]], "relaxed_in": "r²SCAN", "starting_structure": "a calculated one from the Alexandria database"}, "values": {"mean_charges_e": null}, "ground_state": {"method": "r²SCAN", "program": "our DFT code", "energy_above_hull_meV_per_atom": 31, "magnetic_order": "antiferromagnetic"}, "notes_on_the_results": {"notes": ["A run for this analysis departs from the ground state's: a moment differs by 1.20 μB. So one of the two isn't converged, or they are in different states. For that reason its figures, which follow, don't count as the crystal's values.", "Bader charges, in e, as each element's mean: V +1.29, Ni +0.25 and Pd −0.32.", "Where an element's atoms differ, their charges by site are: Pd1 −0.16, Pd2 −0.39, Pd3 −0.39 and Pd4 −0.28.", "The atoms' regions have mean volumes, in Å³, of: V 10.0, Ni 11.8 and Pd 15.7."]}, "run_times": {"this_property": ["Our DFT code, r²SCAN single point with Bader charges (24 atoms, 243 k-points, spin-polarised): 2.0 min on 16 vCPUs (Intel Xeon)."]}}